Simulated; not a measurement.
{"material": "amorphous Ge₆Se₉₄", "nominal_atomic_percent": {"Ge": 6.0, "Se": 94.0}, "how_its_cells_were_made": "A learned potential (a NEP) cooled 6 melts of about 100 atoms (starting temperature 1200 K) at 0.7 K/ps, under 0.3 GPa, and another, PET-MAD, annealed them. VASP, in r²SCAN+rVV10 without spin, then relaxed each glass's atoms and volume at 0 K. The melts were cooled under a load, which was chosen to bring six trial glasses near their measured densities. So fast a quench leaves more disorder than a real glass has, and the composition may really crystallise or unmix.", "cell": "Number 6 of 6. One cell's values scatter about the glass's.", "atoms_in_the_cell": {"Ge": 6, "Se": 94}, "structure": {"method": "A learned potential's quench, last relaxed in r²SCAN+rVV10 by our DFT code.", "cubic_cell_side_angstrom": 14.686, "positions_angstrom": {"Ge": [[5.48, 7.44, 12.28], [12.71, 9.95, 8.71], [8.7, 0.61, 10.6], [3.19, 3.17, 3.17], [5.88, 8.35, 5.43], [8.02, 0.05, 13.95]], "Se": [[12.29, 7.85, 1.36], [4.18, 3.87, 5.23], [6.75, 13.57, 0.9], [0.63, 11.23, 13.47], [10.23, 10.83, 6.29], [13.94, 12.4, 2.04], [6.27, 13.0, 9.33], [11.51, 0.31, 13.1], [7.57, 3.52, 6.08], [7.0, 0.64, 8.94], [9.44, 13.62, 4.71], [12.15, 13.48, 3.06], [3.77, 11.29, 0.19], [9.6, 7.81, 4.27], [3.1, 9.12, 14.31], [10.64, 10.16, 14.21], [8.89, 2.65, 11.78], [1.03, 7.53, 2.35], [8.34, 6.97, 2.48], [0.05, 8.0, 12.75], [11.84, 12.22, 13.87], [1.73, 12.72, 11.9], [6.15, 9.42, 11.07], [7.04, 9.85, 3.91], [4.14, 10.26, 10.19], [3.94, 12.15, 11.7], [7.13, 2.19, 13.39], [10.67, 1.5, 7.73], [13.0, 1.62, 7.26], [7.47, 7.2, 6.78], [9.29, 10.68, 1.33], [10.29, 5.59, 8.34], [8.24, 13.42, 11.98], [0.07, 10.97, 9.28], [4.57, 1.28, 2.48], [12.44, 10.0, 6.33], [1.52, 14.17, 8.87], [7.23, 11.33, 0.36], [6.22, 6.63, 8.69], [12.06, 2.47, 2.22], [3.59, 6.61, 11.07], [3.62, 4.87, 1.55], [4.75, 6.93, 3.86], [4.76, 1.88, 0.22], [5.04, 7.79, 14.58], [7.69, 12.81, 6.07], [1.73, 1.22, 5.8], [14.16, 13.16, 8.36], [2.8, 12.43, 7.79], [7.34, 5.97, 12.42], [1.03, 2.32, 3.73], [3.44, 0.32, 13.51], [10.54, 12.53, 7.93], [0.82, 8.11, 6.6], [11.85, 6.31, 14.33], [3.87, 11.13, 2.57], [1.77, 4.83, 7.92], [14.09, 2.28, 9.22], [8.51, 0.81, 3.67], [9.8, 7.76, 9.16], [10.63, 7.59, 11.39], [0.51, 2.0, 0.23], [12.67, 0.93, 3.89], [8.71, 7.9, 12.73], [2.53, 12.79, 3.51], [10.79, 5.73, 4.67], [4.06, 1.59, 5.83], [13.92, 5.85, 13.29], [14.56, 4.57, 9.28], [4.89, 13.28, 7.4], [13.09, 7.72, 9.45], [2.44, 9.29, 5.4], [14.39, 2.36, 12.66], [0.53, 7.89, 10.46], [11.93, 6.01, 6.67], [13.59, 6.81, 3.06], [10.14, 0.29, 0.31], [6.23, 11.97, 4.42], [4.17, 1.32, 11.54], [2.58, 2.98, 11.03], [10.85, 11.05, 9.76], [12.1, 2.62, 12.86], [6.67, 5.62, 3.43], [7.9, 3.35, 8.51], [0.95, 5.83, 5.98], [1.61, 5.79, 0.84], [13.29, 11.45, 12.21], [5.75, 4.32, 8.59], [10.92, 0.27, 9.76], [9.32, 2.76, 4.77], [14.01, 3.58, 1.47], [4.32, 9.46, 6.82], [2.83, 4.85, 12.44], [0.51, 11.7, 3.92]]}}, "density": {"method": "The volume that VASP's r²SCAN+rVV10 gave after the learned potential's quench.", "known_error": "It was about 4% under the measured density in 32 chalcogenide glasses and films.", "g_per_cm3": 4.12}, "thermal_conductivity": {"method": "Calculated by the harmonic theory of Allen and Feldman, in r²SCAN+rVV10 without spin, by our plane-wave PAW DFT code. That relaxed the cell's atoms again at its volume, to 0.003 eV/Å, and found its force constants by perturbation theory, at 300 eV and Γ. They were interpolated to 4×4×4 wavevectors, with the long-ranged forces of the Born charges. A mode's diffusivity sums its couplings to the others by the heat flux, and we gave that sum's delta function a Gaussian's standard deviation of 0.35 meV, which is four spacings of the lower half of the modes. The modes have Bose–Einstein statistics, and the structure is frozen at every temperature. Anharmonicity, the long free paths of sound waves, any electrons' heat and a film's interfaces are left out.", "known_error": "It usually reads low, and it failed its check on changes. For about 35 chalcogenide glasses and films at room temperature, it gave a median of about 0.75 of the measured value, and 0.6 to 1.15 for eight in ten. Most bulk selenides read about 0.7, as did Ge₂Sb₂Te₅, the best-measured film, while one laboratory's films and two Te-rich glasses mostly read high. It followed the changes among bulk Ge–Ga–Se glasses, but among like tellurides it did worse than assuming none. Other temperatures are unchecked, and many such glasses soften or crystallise below 600 K.", "at_300_k_w_per_m_k": 0.131, "along_x_y_and_z_at_300_k_w_per_m_k": [0.159, 0.129, 0.104], "by_temperature_w_per_m_k": {"100 K": 0.121, "150 K": 0.127, "200 K": 0.129, "250 K": 0.13, "300 K": 0.131, "400 K": 0.131, "500 K": 0.132, "600 K": 0.132}}, "dielectric_response": {"method": "Perturbation theory in r²SCAN+rVV10 by our DFT code, on one shifted k-point, with the ions' part from the harmonic modes at Γ. One soft mode can dominate that part in a cell.", "known_error": "These weren't checked against measurements, and defect levels in a quenched cell's gap can inflate them. In 99 chalcogenide cells the electronic constant was a median 6% above that of a method in VASP, and the static one 9%.", "electronic_dielectric_constant": 7.13, "static_dielectric_constant": 8.95, "mean_born_charges_e": {"Ge": 2.36, "Se": -0.15}}, "run_times": ["r²SCAN+rVV10 relaxation, perturbation theory with a field and Allen–Feldman sums in our DFT code (100 atoms): 1,154 s on 16 vCPUs (AMD EPYC)."]}